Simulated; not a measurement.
{"formula": "NaPuGe2Br8", "space_group": "P-1", "property": "orbital make-up of the electronic states", "method": {"name": "r²SCAN+U (U = 1 eV on Pu), with Löwdin's projections of the states", "program": "dft", "known_error": "We haven't tested it with a U on an f shell, and without a U another choice of orbitals often changes a share by 10 to 60% of itself, and typically moves a centre by 0.1 eV, or by 0.3 for an early metal's d and 0.7 for a metal's p."}, "notes": ["The DFT code projects the states on free atoms' orbitals, made orthogonal by Löwdin's method, and our own script averages over energy, so counts and shares are approximate.", "A shell's centre is the mean energy of the middle 80% of its filled states, over all its element's atoms, and its marks are the means around their 10% and 90% points. Its count includes its share of the bonds, so a formally empty shell has one too.", "Energies are from the valence-band top, and states are counted down to −12 eV, or −17 for Pu 6d, Ge 4s, Ge 4p and Br 4p. A shell may have gaps between its marks, so its centre is a mean and needn't be a level. Weight in a distant band can pull a mark far out, and the centre too.", "The U lowers the filled states of the shell that it acts on and raises the empty ones, so these figures depend on its size.", "In reality the 5f states of Pu are much changed by spin–orbit coupling and by correlation, which are left out, so their figures are only a rough guide.", "The shares of the highest filled and the lowest empty state are means over any states that are degenerate with them. Those within 0.3 eV can differ, since a flatter band nearby can outweigh that state.", "The rest of the states lies in shells that aren't named, such as most elements' outer s, or in no orbital, as between the atoms. Most metals' empty p shells aren't projected on, so their neighbours' counts and shares take in part of that weight.", "The d shell of Pu is wide enough to take in part of the neighbours' states, so its weight in the filled states can be too high.", "These states are calculated without spin–orbit coupling, which would split Br 4p.", "The remaining notes are on the crystal's structure and ground state.", "With spin–orbit coupling a gap in r²SCAN+U is usually too narrow, so it needn't be nearer the real one than the gap without.", "r²SCAN+U can choose the wrong magnetic order, or give one to a crystal that really has none."], "caution": "The crystal's structure or ground state is in some doubt; see the notes after the results.", "values": {"filled_shells": {"Pu 6d": {"electrons_per_atom": 1.8, "centre_eV": null, "lower_mark_eV": null, "upper_mark_eV": -1.4}, "Pu 5f": {"electrons_per_atom": 5.3, "centre_eV": -0.62, "lower_mark_eV": -1.9, "upper_mark_eV": -0.1}, "Ge 4s": {"electrons_per_atom": 1.9, "centre_eV": -6.01, "lower_mark_eV": -9.1, "upper_mark_eV": -0.5}, "Ge 4p": {"electrons_per_atom": 1.6, "centre_eV": null, "lower_mark_eV": null, "upper_mark_eV": -1.4}, "Br 4p": {"electrons_per_atom": 5.3, "centre_eV": -1.97, "lower_mark_eV": -3.5, "upper_mark_eV": -0.9}}, "shares_within_0.3_eV_of_the_valence_band_top_percent": {"Pu 5f": 69, "Br 4p": 24, "Ge 4s": 4, "Ge 4p": 2, "the rest": 1}, "shares_within_0.3_eV_of_the_conduction_band_bottom_percent": {"Pu 5f": 91, "Br 4p": 6, "Ge 4p": 2, "the rest": 1}, "shares_of_the_highest_filled_state_percent": {"Pu 5f": 50, "Br 4p": 37, "Ge 4s": 9, "Ge 4p": 2, "the rest": 2}, "shares_of_the_lowest_empty_state_percent": {"Pu 5f": 92, "Br 4p": 4, "Ge 4p": 2, "the rest": 1}, "other_spins_edge_below_the_valence_band_top_eV": 0.18, "other_spins_edge_above_the_conduction_band_bottom_eV": 1.32, "top_and_bottom_have_opposite_spins": false}, "structure": {"cell": {"a": 6.508, "b": 7.069, "c": 8.644, "alpha": 88.9, "beta": 89.77, "gamma": 88.07}, "sites": [["Na", "1a", 0, 0, 0], ["Pu", "1b", 0, 0, 0.5], ["Ge", "2i", 0.472, 0.4625, 0.2393], ["Br", "2i", 0.2253, 0.8212, 0.2557], ["Br", "2i", 0.2487, 0.3336, 0.4717], ["Br", "2i", 0.2636, 0.3465, 0.0254], ["Br", "2i", 0.268, 0.8576, 0.7487]], "relaxed_in": "r²SCAN+U (U = 1 eV on Pu)", "starting_structure": "a calculated one from the Alexandria database"}, "ground_state": {"method": "r²SCAN+U", "program": "dft", "energy_above_hull_meV_per_atom": 38, "magnetic_order": "ferromagnetic", "kind_of_order_is_decided_in_this_method": false}, "notes_on_the_results": {"notes": ["Part of Pu 6d lies far down, among the s bands, which pull its lower mark down to −14.3 eV, and can pull its centre too, which comes out at −4.60 eV, so neither is given as a value.", "Part of Ge 4p lies far down, among the s bands, which pull its lower mark down to −13.1 eV, and can pull its centre too, which comes out at −3.91 eV, so neither is given as a value.", "The remaining notes are on the crystal's structure and ground state.", "The crystal's relaxation began in space group P2/m with 12 atoms in the primitive cell, and didn't keep that symmetry.", "The ground state's moments on plutonium are the spins alone, without the orbital moments that spin–orbit coupling brings. The real moments on plutonium, and their order, may be quite different, or they may vanish.", "The magnetic order is undecided, since the lowest states are too close to rank with confidence.", "The gap depends on the order: in r²SCAN+U and on the same k-points, another state, with opposed spins and no net moment, has a gap that is 0.07 eV wider.", "The electrons with a U may settle in several states, and this is the lowest that a search found in this cell. An order of f orbitals can distort a crystal far more here than it really does."]}, "run_times": {"this_property": ["r²SCAN+U single point with density of states (12 atoms, 48 k-points, 504-point k-mesh for the density of states, spin-polarised): 2.1 min on 16 vCPUs (Intel Xeon)."]}}